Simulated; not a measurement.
{"formula": "La4NiGa", "space_group": "C2/c", "property": "relaxed structure and formation energy", "method": {"name": "r²SCAN", "program": "dft", "known_error": "On alloys and other crystals with few anions or none in our tests, it missed measured formation enthalpies by 0.05 eV per atom and volumes by 1.5% on average. Its competing phases and elements may have used any of our builds. Put on one zero, their energies agreed within 0.13 meV per atom in nine of ten, but about one magnetic run in fifty ended in another state."}, "notes": ["A learned potential took the relaxation's first steps, and DFT finished it. No distortion of lower symmetry was looked for, except any that an order of spins or orbitals brings, so the crystal may be unstable against one.", "The hull is built from a list of measured and predicted phases of these elements, in the same method. Most of those were relaxed by a learned potential and then loosely by DFT, which in a few left the potential's cell as it was.", "In our tests the cohesive energies of 22 transition metals missed by 0.4 eV per atom on average, and a compound carries its elements' errors in proportion.", "The states at the Fermi level are averaged over about 0.1 eV.", "A label such as La1 counts that element's sites, in the structure's order.", "The formation energy is relative to double hcp La, ferromagnetic fcc Ni and α-Ga.", "Our list of phases has no other structure of this formula, so none was compared."], "structure": {"cell": {"a": 8.98, "b": 14.266, "c": 6.395, "beta": 120.64}, "sites": [["La", "8f", 0.1223, 0.1916, 0.0836], ["La", "8f", 0.2282, 0.4348, 0.3253], ["Ni", "4e", 0, 0.0079, 0.25], ["Ga", "4e", 0, 0.621, 0.25]], "relaxed_in": "r²SCAN", "before_relaxation": {"source": "a guess, made by putting other elements into a known structure and scaling its cell", "space_group": "C2/c", "cell": {"a": 8.877, "b": 14.258, "c": 6.209, "beta": 119.02}, "sites": [["La", "8f", 0.1205, 0.1884, 0.0835], ["La", "8f", 0.2294, 0.436, 0.3322], ["Ni", "4e", 0, 0.0076, 0.25], ["Ga", "4e", 0, 0.6227, 0.25]]}}, "values": {"formation_energy_eV_per_atom": -0.312, "energy_above_hull_meV_per_atom": 47, "cohesive_energy_eV_per_atom": 4.18, "band_gap_eV": 0.0, "states_at_fermi_level_per_eV_per_atom": 0.83, "unenhanced_sommerfeld_coefficient_mJ_per_K2_per_mol_of_atoms": 1.97, "density_g_per_cm3": 6.45, "volume_Å3_per_atom": 29.37, "magnetic_order": "none", "dimensions_of_bonding": 3, "is_polar": false, "nearest_neighbours_Å": {"La–Ni": 2.69, "La–Ga": 3.16}, "neighbours": {"La1": "2 Ga at 3.16 and 3.24 Å, 2 Ni at 3.22 and 3.39 Å and 8 La at 3.42 to 3.93 Å", "La2": "2 Ni at 2.69 and 2.91 Å (70° apart), 2 Ga at 3.24 and 3.27 Å and 8 La at 3.54 to 3.93 Å", "Ni": "8 La at 2.69 to 3.39 Å and 2 Ni at 3.21 Å", "Ga": "8 La (2 at 3.16, 4 at 3.24 and 2 at 3.27 Å)"}, "lowest_mixture_of_other_formulas": [{"formula": "La7Ni3", "space_group": "P6_3mc", "share_of_atoms": 0.556, "formation_energy_eV_per_atom": -0.2, "structure_is_from": "the Materials Project"}, {"formula": "La5Ga3", "space_group": "P4/ncc", "share_of_atoms": 0.444, "formation_energy_eV_per_atom": -0.557, "structure_is_from": "the Materials Project"}], "energy_above_that_mixture_meV_per_atom": 47}, "notes_on_the_results": {"notes": ["No lower state came from starting with parallel or opposed spins."]}, "run_times": {"relaxation_and_ground_state": ["The learned potential PET-OMat, first guess at the structure, which DFT may not use (12 atoms): 8 s on 4 vCPUs (AMD EPYC).", "r²SCAN single point, 3 runs (12 atoms): from 21 s (96 k-points, light settings) to 49 s (128 k-points, light settings) on 4 vCPUs, summing to 2.0 min.", "r²SCAN single point, 16 runs: from 8 s to 1.8 min (both of those: 12 atoms, 96 k-points, spin-polarised, light settings) on 16 vCPUs, summing to 12 min.", "r²SCAN relaxation (12 atoms, 120 k-points, 9 steps): 21 s on 16 vCPUs (AMD EPYC).", "r²SCAN single point with band energies (12 atoms, 150 k-points, bands at 209 k-points): 42 s on 16 vCPUs (Intel Xeon).", "Together these used 3.7 vCPU-hours."]}}